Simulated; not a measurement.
{"defect": "interstitial In", "place": "1.7 Å into the amorphous InGa₃Zn₂O₈ from interface 1, amorphous InGa₃Zn₂O₈ under amorphous Al₂O₃", "stack": "amorphous Al₂O₃ on amorphous InGa₃Zn₂O₈", "series": ["interstitial In in a stack of amorphous Al₂O₃ on amorphous InGa₃Zn₂O₈, by its depth at interface 1, amorphous InGa₃Zn₂O₈ under amorphous Al₂O₃"], "model": "The clean cell has 270 atoms and is 11.0 × 11.0 Å in the plane. It repeats 14 Å of amorphous InGa₃Zn₂O₈ and 11 Å of amorphous Al₂O₃, with no vacuum. The periodic stack has 14 Å of amorphous InGa₃Zn₂O₈ and 11 Å of amorphous Al₂O₃, with two abrupt interfaces and no hydrogen. Both glasses were melted and quenched together, with walls to keep their cations from mixing, on the learned potential NEP89, and then annealed on the learned potential PET-MAD, while a restraint kept the layers from polarising along the normal. This one was chosen from 8 that r²SCAN relaxed, by their energies, gaps, built-in fields and odd coordinations. It was quenched as InGaZnO₄, and Ga then replaced half of the In, evenly in depth and on the sites with fewer neighbours. r²SCAN aged it by keeping whichever of 1022 local disturbances lowered it, and relaxed its atoms and its period at a fixed area. The glass rearranged on that replacement, with atoms moving by up to 2.2 Å, so a site may have other neighbours than in the InGaZnO₄ stack. It is one model of many possible local structures.", "method": "Plane-wave PAW DFT in our DFT code, with waves that fade out about a cutoff of 510 eV and end at 561, the one k-point (¼, ¼, ¼) and 0.01 eV of Gaussian smearing. The meta-GGA r²SCAN and the screened hybrid HSE06 each relaxed all the atoms, at a fixed lattice. The learned potential PET-MAD, which knows no charge, relaxed 80 starts near this site and proposed 28 forms. Rough neutral single points, and then the relaxed states' orbitals, suggested which charges could be stable with the Fermi level between about 0.0 and 4.5 eV on HSE06's scale below. No charge past ±4 was tried, nor past ±2 in a cell that differs from the clean one only by an O atom or an added H. r²SCAN relaxed the likeliest forms, and some that were built by rule, with the charge +3, +2, +1 or 0. In each charge that it held, it also relaxed any new form among the lowest two that another learned potential found from those forms and 32 or more distortions. That search had two rounds, whose starts and forms are counted together, repeats included. The second had more and other distortions, and handed up to twice as many forms to r²SCAN. In the end, in the model of the images, one Gaussian and its dipole were replaced, unless that gave a lower energy, by three Gaussian charges of either sign, at the defect's centre and 4 Å above and below it, which add up to its own and are fitted to the far atoms' potential. The forms were then ranked again. HSE06 relaxed the lowest of them and further starts, with the charge +3, +2 or +1. Each charge's lowest state was then solved again, in every functional, with a free spin and a search for lower electronic states. A charge counts only if it stays at the defect. Its periodic images are removed by this study's own solution of Komsa and Pasquarello's model, with a Gaussian charge and a fitted dipole between layers of calculated permittivity, lined up at the far atoms. As a check, HSE06 relaxed each state again in a cell of twice the area, without that search. A layer's band edges are calculated apart, in the same functional on a k-mesh, and lined up by the potential at its inner atoms. They are the bulk material's, and lack a thin layer's confinement, though a monolayer's are those of the lone sheet. A crystal's have r²SCAN's shift from spin–orbit coupling, which nothing else has, and a glass's lie in the tails of its bands. No energy has vibrations or temperature.", "known_errors": "Against 10 measured levels of dangling bonds at Si and SiC under SiO₂, HSE06 was 0.58 eV off on average (28% of the gap). That failed our check, as it did no better between like cases than predicting no change. On Si its +1/0 levels were on average 0.31 eV too low (28%), and its 0/−1 levels 0.13 eV too high (12%). On SiC those of a C adatom over a second-layer C, which may not be the measured centre, were 2.01 eV too high (62%). Against 46 measured levels of main-group defects in bulk crystals, placed in the middle of such stacks' channels, HSE06 gave a value for 43, and was 0.13 eV off on average (7% of the gap). That missed our marks, but beat predicting no change between like cases. Against 24 measured levels of transition metals placed likewise, HSE06 was 0.18 eV off on average (13% of the gap). That passed our check. Against 9 measured levels in insulators, which are less surely assigned, HSE06 gave a value for 7, and was 0.54 eV off on average (8% of the insulator's calculated gap), mostly too low. That missed our marks, but beat predicting no change between like cases. Against 36 measured valence offsets at insulators, HSE06 was 0.73 eV off on average (36% of their size), mostly too low. That missed our marks, but beat predicting no change between like cases. HSE06's isotropic hyperfine couplings were a median of 22% from 9 measured ones. That missed our marks, but beat predicting no change between like cases. A 4×4 k-mesh moved r²SCAN's formation energies of seven defects by up to 0.03 eV (about 1%) in a stack on Si that is 12 Å wide, and a Si vacancy's by 0.18 eV (about 5%) in one of 11 Å. The search for forms had one round unless the method says two, and it can miss a lower one, above all in a glass. After one round, a harder search put some charge over 0.1 eV lower in r²SCAN in 18 of 70 random defects, by 0.55 eV on average (19% of those formation energies) and up to 1.3. After two, a third round did so in 8 of 50 others, by 0.47 eV on average (23% of those formation energies) and up to 1.0. A state with fewer than two unpaired electrons had our DFT code's light search for lower electronic states, and its standard one lowered none of 180 such states. In 139 defects, VASP's r²SCAN levels on the same structures differed by 0.02 eV on average (0.8% of the first layer's HSE06 gap).", "notes": ["In HSE06's charge +3 and +1 the stack has rebonded well beyond the defect, and an atom over 5 Å away has moved by over 1 Å. Its energy and levels include that rearrangement.", "In HSE06's charge +3, +2 and +1 the atoms that have moved or rebonded reach nearly or right across the cell, so that form may need its own periodic images. ", "A level within about 1 eV of an edge of amorphous InGa₃Zn₂O₈ may be that of a carrier which the glass traps by itself, beside the defect.", "In HSE06 the valence band of amorphous Al₂O₃ reaches into the gap of amorphous InGa₃Zn₂O₈, to 0.25 eV, so a level or a Fermi level under that lies in that band.", "At a level outside the gap of amorphous InGa₃Zn₂O₈, one of the two charges would in time give its carrier to those bands. It stays at the defect here, since this thin cell's gap is wider or its own atoms hold it."], "conventions": "Edges, levels and orbitals count from each functional's own valence edge of amorphous InGa₃Zn₂O₈, where that layer comes nearest to the defect. A formation energy has the Fermi level there, and exchanges atoms with tetragonal In. A solid element has its r²SCAN structure, a dense k-mesh, and no spin unless it's Cr, Mn, Fe, Co or Ni. A hybrid's energy for a metal is a doubtful zero, as the program often warned there of an unstable state, and its search lowered Co and Ni by 0.1 to 0.3 eV an atom. Atoms keep their numbers in the clean stack. The near atoms' places count from the defect's centre, with z across the layers. Each is at its periodic image nearest that, so a bond may cross the cell's edge. An IAO charge is an atom's charge in our DFT code's intrinsic atomic orbitals. A distortion includes any shift of whole layers against each other, which so small a cell can exaggerate.", "band_edges_eV": {"HSE06": {"amorphous InGa₃Zn₂O₈": {"valence": 0.0, "conduction": 2.86}, "amorphous Al₂O₃": {"valence": 0.25, "conduction": 5.69}}, "HISS": {"amorphous InGa₃Zn₂O₈": {"valence": 0.0, "conduction": 3.81}, "amorphous Al₂O₃": {"valence": 0.19, "conduction": 6.7}}, "TASK": {"amorphous InGa₃Zn₂O₈": {"valence": 0.0, "conduction": 2.71}, "amorphous Al₂O₃": {"valence": 0.14, "conduction": 6.26}}, "r²SCAN": {"amorphous InGa₃Zn₂O₈": {"valence": 0.0, "conduction": 1.71}, "amorphous Al₂O₃": {"valence": 0.18, "conduction": 4.56}}}, "lowest held charges as the Fermi level rises through the gap of amorphous InGa₃Zn₂O₈": {"HSE06": ["+3", "+1"], "HISS": ["+3", "+1"], "TASK": ["+3", "+1"], "r²SCAN": ["+3"]}, "charge_transition_levels": [{"charges": "+3/+2", "eV": {"HSE06": 3.23, "HISS": 3.55, "TASK": 3.04, "r²SCAN": 2.42}, "against amorphous InGa₃Zn₂O₈": {"over the conduction edge": ["HSE06", "TASK", "r²SCAN"], "in the gap": ["HISS"]}, "in_HSE06": {"both_charges_can_be_the_lowest": false, "mass_weighted_distortion_angstrom_root_u": 27.9, "note": "The two charges differ in their bonds, so the distortion and any relaxation energy include that rebonding, which may have a barrier.", "from the edges of amorphous InGa₃Zn₂O₈, eV": {"over_valence": 3.23, "under_conduction": -0.36}, "from the edges of amorphous Al₂O₃, eV": {"over_valence": 2.97, "under_conduction": 2.46}, "at the fixed atoms of charge +2": {"vertical_level_eV": 0.7, "relaxation_energy_eV": 2.52}}}, {"charges": "+3/+1", "eV": {"HSE06": 2.63, "HISS": 3.11, "TASK": 2.17, "r²SCAN": 1.79}, "against amorphous InGa₃Zn₂O₈": {"in the gap": ["HSE06", "HISS", "TASK"], "over the conduction edge": ["r²SCAN"]}, "in_HSE06": {"both_charges_can_be_the_lowest": true, "mass_weighted_distortion_angstrom_root_u": 30.2, "note": "The two charges differ in their bonds, so the distortion and any relaxation energy include that rebonding, which may have a barrier.", "from the edges of amorphous InGa₃Zn₂O₈, eV": {"over_valence": 2.63, "under_conduction": 0.23}, "from the edges of amorphous Al₂O₃, eV": {"over_valence": 2.38, "under_conduction": 3.06}}}, {"charges": "+2/+1", "eV": {"HSE06": 2.03, "HISS": 2.66, "TASK": 1.3, "r²SCAN": 1.17}, "against amorphous InGa₃Zn₂O₈": {"in the gap": ["HSE06", "HISS", "TASK", "r²SCAN"]}, "in_HSE06": {"both_charges_can_be_the_lowest": false, "mass_weighted_distortion_angstrom_root_u": 6.0, "note": "The two charges differ in their bonds, so the distortion and any relaxation energy include that rebonding, which may have a barrier.", "from the edges of amorphous InGa₃Zn₂O₈, eV": {"over_valence": 2.03, "under_conduction": 0.83}, "from the edges of amorphous Al₂O₃, eV": {"over_valence": 1.78, "under_conduction": 3.66}, "at the fixed atoms of charge +2": {"vertical_level_eV": 3.14, "relaxation_energy_eV": 1.11}, "at the fixed atoms of charge +1": {"vertical_level_eV": 0.93, "relaxation_energy_eV": 1.1}}}], "U = E(q+1) + E(q−1) − 2E(q), in eV, by q": {"+2": {"HSE06": -1.2, "HISS": -0.89, "TASK": -1.74, "r²SCAN": -1.26}}, "charge_states": [{"charge": "+3", "formation_energy_eV": {"HSE06": -6.81, "HISS": -8.48, "r²SCAN": -4.47}, "in_HSE06": {"net_spin_moment_mu_B": 0, "atoms": [{"atom": "In271", "bonds_angstrom": {"O84": 2.039, "O90": 2.077, "O112": 2.112, "O105": 2.222, "O130": 2.302}, "iao_charge": 1.21}, {"atom": "Ga7", "bonds_angstrom": {"O225": 1.851, "O102": 1.942, "O83": 1.946, "O119": 1.947, "O117": 2.114}, "iao_charge": 1.15, "iao_charge_in_the_clean_stack": 1.17}, {"atom": "O84", "bonds_angstrom": {"Ga14": 1.874, "Al182": 2.0, "In271": 2.039}, "bond_angles_degrees": [100.8, 103.2, 140.3], "iao_charge": -0.8, "iao_charge_in_the_clean_stack": -0.92}, {"atom": "Zn44", "bonds_angstrom": {"O74": 1.927, "O264": 2.042, "O193": 2.068, "O259": 2.103}, "bond_angles_degrees": [85.1, 95.4, 95.6, 99.1, 148.5, 150.1], "iao_charge": 1.53, "iao_charge_in_the_clean_stack": 1.52}, {"atom": "O83", "bonds_angstrom": {"Al168": 1.823, "Ga8": 1.823, "Ga7": 1.946}, "bond_angles_degrees": [99.6, 120.8, 126.1], "iao_charge": -0.82, "iao_charge_in_the_clean_stack": -0.96}, {"atom": "O253", "bonds_angstrom": {"Ga18": 1.818, "Ga8": 1.833, "Zn53": 1.959}, "bond_angles_degrees": [102.8, 120.4, 132.4], "iao_charge": -0.89, "iao_charge_in_the_clean_stack": -0.94}, {"atom": "Zn53", "bonds_angstrom": {"O74": 1.912, "O253": 1.959, "O129": 1.987, "O81": 2.128}, "bond_angles_degrees": [74.4, 84.1, 99.6, 104.2, 118.6, 171.5], "iao_charge": 1.54, "iao_charge_in_the_clean_stack": 1.52}, {"atom": "O218", "bonds_angstrom": {"Ga39": 1.902, "Ga30": 1.93, "Zn60": 2.143}, "bond_angles_degrees": [84.5, 114.7, 120.0], "iao_charge": -0.96, "iao_charge_in_the_clean_stack": -0.97}], "new_bonds_angstrom": {"Ga3–O103": 2.01, "Ga7–O83": 1.95, "Ga7–O117": 2.11, "Ga39–O72": 2.23, "In40–O246": 2.38, "Zn44–O259": 2.1, "Zn44–O264": 2.04, "Zn59–O266": 1.99, "O84–Al182": 2.0, "O84–In271": 2.04, "O90–In271": 2.08, "O97–Al187": 1.96, "O105–In271": 2.22, "O112–In271": 2.11, "O130–In271": 2.3, "Al147–O233": 1.81, "Al150–O236": 2.01}, "broken_bonds_angstrom": {"Ga7–O84": 3.61, "Zn44–O83": 3.3, "Zn44–O253": 3.66, "Zn53–O218": 2.32, "Zn56–O90": 2.83, "Zn59–O84": 3.15, "Al147–O259": 3.01, "Al187–O249": 2.52}, "largest_move_of_a_host_atom_angstrom": {"within 5 Å": 1.2, "beyond": 1.42}, "included_correction_for_periodic_images_eV": 0.9, "near_atoms_angstrom": {"In271": [0.24, 0.27, 0.29], "O112": [-1.33, -1.09, -0.11], "O90": [1.17, 0.88, -1.46], "O130": [1.38, -1.69, -0.08], "O84": [-0.84, 1.61, 1.39], "O105": [2.28, 0.18, 1.15], "Zn59": [-2.37, 0.31, -1.03], "O134": [0.13, -1.28, 2.26], "Al179": [-1.7, -1.58, 1.63], "Al149": [1.85, -1.49, 1.73], "O241": [-1.28, 1.49, -2.28], "In40": [2.91, -0.21, -0.94], "In31": [-0.16, -3.04, -0.6], "Ga2": [0.34, 2.4, -2.04], "Zn56": [-0.62, -0.47, -3.18], "Al182": [-0.58, 0.87, 3.23], "O62": [-2.06, -0.23, 2.73], "O138": [-3.38, 1.45, 0.12], "O119": [2.39, 2.74, 0.77], "Ga14": [-2.55, 2.37, 1.47], "O102": [0.6, 4.01, -1.05], "Ga7": [1.36, 4.38, 0.7], "Ga30": [2.08, -2.84, -3.04], "O117": [0.98, -4.55, 0.48], "O225": [0.33, 4.5, 2.24], "Ga8": [2.83, -4.14, 0.58], "O264": [-2.93, 4.2, 1.66], "Ga18": [4.84, -2.4, -1.43], "O253": [4.12, -3.89, -0.69], "O218": [2.09, -4.71, -2.55], "Ga39": [0.46, 5.31, -2.5], "O83": [3.03, 5.19, 1.28], "O193": [-3.84, -4.88, -0.13], "O81": [3.92, 3.78, -3.04], "O74": [4.97, 4.17, -0.57], "Zn44": [-4.77, 4.54, 0.84], "Al168": [3.75, 4.78, 2.91], "O259": [5.14, 3.79, 2.47], "Zn53": [4.07, 5.43, -1.7], "Zn60": [3.23, -4.97, -4.34], "O129": [4.97, -4.98, -3.37]}}, "higher_forms_without_the_electronic_search": {"r²SCAN": [{"eV_higher": 0.4, "net_spin_moment_mu_B": 0, "new_bonds_angstrom": {"Ga3–O103": 2.02, "In40–O246": 2.41, "Zn56–O241": 2.18, "Zn59–O266": 2.01, "O84–In271": 2.09, "O90–In271": 2.11, "O105–In271": 2.17, "O112–In271": 2.08, "O130–In271": 2.47, "Al150–O236": 2.22}, "broken_bonds_angstrom": {"Zn56–O90": 2.81, "Zn59–O84": 3.18}}, {"eV_higher": 0.44, "net_spin_moment_mu_B": 0, "new_bonds_angstrom": {"Ga3–O103": 2.02, "In40–O246": 2.41, "Zn56–O241": 2.18, "Zn59–O266": 2.01, "O84–In271": 2.09, "O90–In271": 2.11, "O97–Al187": 2.0, "O105–In271": 2.17, "O112–In271": 2.08, "O130–In271": 2.47, "Al150–O236": 2.2}, "broken_bonds_angstrom": {"Zn56–O90": 2.81, "Zn59–O84": 3.18, "Al187–O249": 2.4}}, {"eV_higher": 0.69, "net_spin_moment_mu_B": 0, "new_bonds_angstrom": {"Ga3–O103": 2.15, "Ga7–O117": 1.9, "Ga11–O264": 2.25, "Ga14–O115": 1.97, "In40–O246": 2.43, "O84–In271": 2.21, "O90–In271": 2.17, "O97–Al187": 1.96, "O105–In271": 2.27, "O112–In271": 2.06, "O130–In271": 2.39, "O134–Al182": 1.91, "O134–In271": 2.25, "O138–Al179": 1.76, "Al150–O236": 1.9, "Al178–O199": 2.09}, "broken_bonds_angstrom": {"Ga7–O84": 3.29, "Ga14–O138": 3.56, "Ga25–O117": 2.56, "Zn59–O112": 2.9, "O106–Al179": 3.23, "O134–Al179": 3.29, "Al150–O199": 2.82, "Al187–O249": 2.53}}]}}, {"charge": "+2", "formation_energy_eV": {"HSE06": -3.58, "HISS": -4.93, "r²SCAN": -2.04}, "in_HSE06": {"net_spin_moment_mu_B": 1, "atoms": [{"atom": "In271", "bonds_angstrom": {"O112": 2.071, "O90": 2.176, "O130": 2.239, "O105": 2.422, "Zn59": 2.953}, "iao_charge": 0.83}, {"atom": "Ga7", "bonds_angstrom": {"O225": 1.843, "O102": 1.858, "O117": 1.916, "O119": 1.959}, "bond_angles_degrees": [92.3, 95.8, 97.8, 102.8, 124.8, 148.1], "iao_charge": 1.18, "iao_charge_in_the_clean_stack": 1.17}, {"atom": "O84", "bonds_angstrom": {"Ga14": 1.78, "Zn59": 1.853}, "bond_angles_degrees": [113.9], "iao_charge": -0.99, "iao_charge_in_the_clean_stack": -0.92}, {"atom": "Ga14", "bonds_angstrom": {"O84": 1.78, "O264": 1.794, "O115": 1.955, "O260": 1.959}, "bond_angles_degrees": [84.8, 105.7, 107.4, 112.4, 118.1, 122.5], "iao_charge": 1.1, "iao_charge_in_the_clean_stack": 1.12}, {"atom": "O138", "bonds_angstrom": {"Al179": 1.761, "Ga3": 1.871, "Zn59": 1.904}, "bond_angles_degrees": [110.5, 111.4, 135.8], "iao_charge": -0.97, "iao_charge_in_the_clean_stack": -0.92}, {"atom": "Ga25", "bonds_angstrom": {"O106": 1.842, "O122": 1.842, "O229": 1.899, "O225": 1.908}, "bond_angles_degrees": [93.0, 102.7, 109.2, 109.9, 116.7, 121.7], "iao_charge": 1.16, "iao_charge_in_the_clean_stack": 1.15}, {"atom": "O117", "bonds_angstrom": {"Ga8": 1.83, "Ga7": 1.916, "In31": 2.305}, "bond_angles_degrees": [114.8, 116.4, 127.4], "iao_charge": -0.8, "iao_charge_in_the_clean_stack": -0.8}, {"atom": "Zn59", "bonds_angstrom": {"O84": 1.853, "O138": 1.904, "O241": 1.933, "In271": 2.953}, "bond_angles_degrees": [82.5, 83.6, 91.1, 109.6, 123.8, 125.1], "iao_charge": 1.51, "iao_charge_in_the_clean_stack": 1.53}], "new_bonds_angstrom": {"Ga3–O103": 2.15, "Ga7–O117": 1.92, "Ga11–O264": 2.0, "Ga14–O115": 1.96, "In40–O246": 2.43, "Zn59–In271": 2.95, "O90–In271": 2.18, "O97–Al187": 1.96, "O105–In271": 2.42, "O112–In271": 2.07, "O130–In271": 2.24, "O134–Al182": 1.8, "O138–Al179": 1.76, "Al150–O236": 1.89, "Al168–O250": 2.26, "Al178–O199": 1.96}, "broken_bonds_angstrom": {"Ga7–O84": 2.72, "Ga14–O138": 3.77, "Ga25–O117": 2.92, "Zn59–O112": 3.3, "O106–Al179": 3.29, "O115–Al182": 2.78, "O134–Al179": 3.3, "Al146–O213": 2.58, "Al150–O199": 2.85, "Al187–O249": 2.5}, "largest_move_of_a_host_atom_angstrom": {"within 5 Å": 1.46, "beyond": 0.99}, "hirshfeld_spins": {"In271": 0.41, "O112": 0.1, "O84": 0.07, "O90": 0.07}, "hyperfine_couplings_MHz": [{"atom": "In271", "isotope": "In-115", "isotropic": 7314.0, "principal_values": [7208.0, 7219.0, 7515.0]}, {"atom": "O112", "isotope": "O-17", "isotropic": -52.5, "principal_values": [-87.5, -35.1, -34.8]}, {"atom": "O90", "isotope": "O-17", "isotropic": -56.7, "principal_values": [-80.9, -44.7, -44.5]}, {"atom": "O84", "isotope": "O-17", "isotropic": -47.9, "principal_values": [-71.6, -36.2, -35.9]}], "localised_orbitals": [{"eV": 1.25, "spin": "up", "filling": 1.0, "share_on_the_near_atoms": 0.87, "largest_shares": {"In271": 0.37, "O84": 0.1, "O112": 0.09, "O90": 0.07}}, {"eV": 2.76, "spin": "down", "filling": 0.0, "share_on_the_near_atoms": 0.72, "largest_shares": {"In271": 0.28, "O112": 0.07, "O90": 0.07, "O84": 0.06}}], "included_correction_for_periodic_images_eV": 0.5, "near_atoms_angstrom": {"In271": [0.06, -0.01, 0.09], "O112": [-1.37, -1.46, -0.27], "O90": [0.91, 0.56, -1.83], "O130": [1.36, -1.83, -0.05], "O105": [2.32, 0.17, 0.95], "O134": [0.34, -1.12, 2.38], "Zn59": [-2.26, 1.7, -0.51], "Al179": [-2.6, -0.97, 0.89], "Al149": [1.95, -1.46, 1.69], "In40": [2.75, -0.32, -1.11], "Al182": [-0.39, 0.39, 3.05], "O62": [-2.04, -0.05, 2.4], "Zn56": [-0.53, -0.62, -3.05], "O241": [-1.51, 1.73, -2.29], "Ga2": [0.25, 2.24, -2.33], "O84": [-1.36, 2.9, 0.57], "In31": [-0.19, -3.26, -0.46], "O138": [-3.46, 0.36, 0.11], "O119": [2.38, 2.89, 0.69], "O102": [0.59, 3.84, -1.36], "O106": [-1.13, -3.87, 1.35], "Ga7": [1.0, 4.25, 0.41], "Ga14": [-2.24, 3.33, 2.06], "O115": [-1.19, 2.98, 3.67], "O225": [0.38, 4.58, 2.11], "O260": [-3.57, 2.15, 2.88], "O117": [1.34, -4.89, 0.09], "O229": [1.2, -3.5, 3.49], "Ga3": [-5.15, 0.58, -0.66], "Ga8": [2.97, -4.26, 0.63], "Ga25": [-0.06, -4.64, 2.64], "O264": [-2.83, 5.01, 2.23], "O122": [-1.1, -5.21, 4.05]}}}, {"charge": "+1", "formation_energy_eV": {"HSE06": -1.55, "HISS": -2.27, "r²SCAN": -0.88}, "in_HSE06": {"net_spin_moment_mu_B": 0, "atoms": [{"atom": "In271", "bonds_angstrom": {"O112": 2.136, "O130": 2.248, "O90": 2.263, "Zn59": 2.629}, "bond_angles_degrees": [78.3, 84.1, 88.3, 92.5, 107.9, 164.3], "iao_charge": 0.45}, {"atom": "Ga14", "bonds_angstrom": {"O264": 1.785, "O84": 1.818, "O115": 1.929, "O260": 1.981}, "bond_angles_degrees": [84.6, 105.4, 109.3, 111.7, 113.6, 128.7], "iao_charge": 1.11, "iao_charge_in_the_clean_stack": 1.12}, {"atom": "O138", "bonds_angstrom": {"Al179": 1.777, "Ga3": 1.878, "Zn59": 1.967}, "bond_angles_degrees": [106.5, 119.8, 130.5], "iao_charge": -0.97, "iao_charge_in_the_clean_stack": -0.92}, {"atom": "Ga25", "bonds_angstrom": {"O122": 1.841, "O106": 1.843, "O225": 1.883, "O229": 1.901}, "bond_angles_degrees": [94.6, 101.3, 107.6, 110.9, 118.6, 119.3], "iao_charge": 1.16, "iao_charge_in_the_clean_stack": 1.15}, {"atom": "O117", "bonds_angstrom": {"Ga8": 1.836, "Ga7": 2.03, "In31": 2.263}, "bond_angles_degrees": [112.5, 121.0, 124.3], "iao_charge": -0.8, "iao_charge_in_the_clean_stack": -0.8}, {"atom": "Zn59", "bonds_angstrom": {"O84": 1.942, "O241": 1.953, "O138": 1.967, "In271": 2.629}, "bond_angles_degrees": [90.1, 94.5, 99.4, 109.4, 116.8, 131.6], "iao_charge": 1.49, "iao_charge_in_the_clean_stack": 1.53}, {"atom": "O112", "bonds_angstrom": {"Al179": 1.754, "In31": 2.098, "In271": 2.136}, "bond_angles_degrees": [94.3, 103.3, 134.2], "iao_charge": -0.88, "iao_charge_in_the_clean_stack": -1.03}, {"atom": "O106", "bonds_angstrom": {"Ga25": 1.843, "Ga11": 1.909, "In31": 2.135}, "bond_angles_degrees": [117.9, 118.6, 121.0], "iao_charge": -0.79, "iao_charge_in_the_clean_stack": -0.79}], "new_bonds_angstrom": {"Ga3–O103": 2.24, "Ga7–O117": 2.03, "Ga11–O264": 2.0, "Ga14–O115": 1.93, "In40–O246": 2.49, "Zn59–In271": 2.63, "O90–In271": 2.26, "O97–Al187": 1.96, "O112–In271": 2.14, "O130–In271": 2.25, "O134–Al182": 1.79, "O138–Al179": 1.78, "Al150–O236": 1.9, "Al178–O199": 1.97}, "broken_bonds_angstrom": {"Ga14–O138": 3.76, "Ga25–O117": 2.94, "Zn59–O112": 3.34, "O106–Al179": 3.33, "O115–Al182": 2.91, "O134–Al179": 3.31, "Al146–O213": 2.51, "Al150–O199": 2.81, "Al187–O249": 2.48}, "largest_move_of_a_host_atom_angstrom": {"within 5 Å": 1.46, "beyond": 1.02}, "localised_orbitals": [{"eV": 1.44, "spin": "both", "filling": 1.0, "share_on_the_near_atoms": 0.82, "largest_shares": {"In271": 0.34, "O112": 0.11, "Zn59": 0.1, "O90": 0.07}}], "included_correction_for_periodic_images_eV": 0.14, "near_atoms_angstrom": {"In271": [0.0, 0.0, 0.0], "O112": [-1.41, -1.57, -0.32], "O130": [1.33, -1.81, -0.08], "O90": [0.95, 0.5, -1.99], "Zn59": [-1.95, 1.72, -0.37], "O105": [2.46, 0.1, 0.98], "O134": [0.34, -1.23, 2.42], "Al179": [-2.56, -0.95, 0.85], "Al149": [1.93, -1.48, 1.66], "In40": [2.74, -0.31, -1.1], "Al182": [-0.36, 0.32, 3.0], "O62": [-2.04, -0.09, 2.43], "Zn56": [-0.46, -0.67, -3.08], "Ga2": [0.29, 2.19, -2.41], "O241": [-1.5, 1.84, -2.26], "In31": [-0.21, -3.29, -0.42], "O138": [-3.37, 0.46, 0.13], "O84": [-1.2, 3.25, 0.57], "Ga7": [0.67, 4.11, 0.41], "O106": [-1.13, -3.9, 1.41], "Ga14": [-2.17, 3.42, 2.1], "O115": [-1.16, 3.02, 3.69], "O260": [-3.51, 2.18, 2.86], "O117": [1.23, -4.96, 0.07], "O225": [0.46, 4.6, 2.21], "Ga3": [-5.08, 0.63, -0.63], "O229": [1.2, -3.56, 3.63], "Ga8": [2.87, -4.35, 0.61], "Ga11": [-3.02, -4.12, 1.46], "Ga25": [-0.05, -4.66, 2.7], "O264": [-2.89, 5.05, 2.25], "O122": [-1.14, -5.2, 4.08]}}, "higher_forms_without_the_electronic_search": {"r²SCAN": [{"eV_higher": 0.94, "net_spin_moment_mu_B": 0, "new_bonds_angstrom": {"Ga3–O103": 2.04, "Zn59–O266": 2.03, "O84–In271": 2.22, "O90–In271": 2.45, "O112–In271": 2.27}, "broken_bonds_angstrom": {"Zn59–O84": 3.28}}]}}], "charges_tried_and_not_held": {"r²SCAN": {"0": "an electron lay in the stack's own empty states, wholly or in part"}}, "agreement_of_the_functionals": {"formation_energies_of_one_sign": "3 of 3"}, "run_times": ["r²SCAN relaxation in our DFT code, 17 runs (270 to 271 atoms): 85 to 992 s each on 16 vCPUs (AMD EPYC, Intel Xeon, Intel Xeon Platinum 8488C).", "search of the defect's forms with the learned potential PET-MAD, 2 runs (271 atoms): 319 to 329 s each on 16 vCPUs (Intel Xeon).", "r²SCAN single point with a search for lower states in our DFT code, 3 runs (270 to 271 atoms): 137 to 283 s each on 16 vCPUs (AMD EPYC, AMD EPYC 9755).", "r²SCAN rough single points on the proposed forms in our DFT code, 4 runs (271 atoms): 102 to 414 s each on 16 vCPUs (AMD EPYC, Intel Xeon).", "relaxations with a learned potential, and not DFT, 4 runs (271 atoms): 8 to 16 s each on one shared H100.", "r²SCAN relaxation in our DFT code, 2 runs (270 to 271 atoms): 18 s each on one H100.", "r²SCAN single point with a search for lower states in our DFT code, 2 runs (271 atoms): 13 to 29 s each on one H100.", "HSE06 relaxation in our DFT code, 2 runs (270 to 540 atoms): 25 to 29 s each on one H200.", "HSE06 single point with a search for lower states in our DFT code (270 atoms): 588 s on 32 vCPUs (AMD EPYC).", "HSE06 relaxation in our DFT code, 6 runs (271 to 541 atoms): 18 to 129 s each on one H100.", "HSE06 single point with a search for lower states in our DFT code, 6 runs (271 atoms): 38 to 82 s each on one H100.", "HISS single point with a search for lower states in our DFT code, 3 runs (271 atoms): 51 to 71 s each on one H100.", "HISS single point with a search for lower states in our DFT code (270 atoms): 559 s on 32 vCPUs (AMD EPYC).", "TASK single point with a search for lower states in our DFT code, 3 runs (271 atoms): 14 to 18 s each on one H100.", "TASK single point with a search for lower states in our DFT code (270 atoms): 145 s on 16 vCPUs (AMD EPYC)."]}